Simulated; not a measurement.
{"formula": "C12H18Cl4N2OZn", "space_group": "P-1", "property": "refractive index and optical absorption", "method": {"name": "r²SCAN+rVV10 by independent particles, moved to HSE06's gap, without excitons, local fields, phonons or spin–orbit coupling", "program": "dft", "known_error": "In our tests on three crystals of molecules or rare-gas atoms the refractive index was 6 to 9% too high, partly because their relaxed cells are denser than the measured ones."}, "notes": ["Local fields, which are strong in a molecule or a molecular ion, would lower the index most along its bonds, and can halve the birefringence, though they hardly changed a carbonate's.", "The onsets rest on HSE06's gap, which is too narrow in such crystals, and leave out excitons, which lower a real edge and so take back much of that error, or reverse it. In our two tests, that gap lay 0.3 and 0.4 eV above the measured edge of absorption.", "Coordinates of k are in the reciprocal axes of the conventional cell.", "The remaining notes are on the crystal's structure and ground state.", "In a crystal of molecules, the gap in r²SCAN+rVV10 was typically 35 to 45% narrower than by G₀W₀ in our tests."], "values": {"refractive_index_at_long_wavelengths": 1.72, "electronic_permittivity": 2.96, "refractive_index_at_589_nm": 1.75, "refractive_index_at_589_nm_by_polarisation": {"at 20° from a": 1.6, "at 15° from c": 1.82, "at 26° from b": 1.83}, "birefringence_at_long_wavelengths": 0.214, "birefringence_at_589_nm": 0.237, "abbe_number": 31, "onset_of_direct_absorption_at_1_per_μm_eV": 5.49, "onset_above_band_gap_eV": 0.08, "onset_of_direct_absorption_at_10_per_μm_eV": 5.7, "direct_absorption_at_589_nm_per_μm": 0, "efficiency_of_an_ideal_solar_cell_0.5_μm_thick_by_direct_absorption_percent": 0.0}, "structure": {"cell": {"a": 7.467, "b": 9.683, "c": 12.9, "alpha": 94.44, "beta": 106.76, "gamma": 110.72}, "sites": [["N", "2i", 0.1242, 0.4747, 0.1768], ["N", "2i", 0.162, 0.0783, 0.8218], ["H", "2i", 0.0285, 0.5681, 0.8727], ["H", "2i", 0.0087, 0.0088, 0.796], ["H", "2i", 0.1042, 0.4126, 0.3724], ["H", "2i", 0.143, 0.9631, 0.6244], ["H", "2i", 0.2013, 0.5248, 0.1255], ["H", "2i", 0.1612, 0.385, 0.197], ["H", "2i", 0.2, 0.1484, 0.8962], ["H", "2i", 0.1931, 0.5992, 0.5422], ["H", "2i", 0.2364, 0.1057, 0.482], ["H", "2i", 0.2345, 0.0045, 0.8349], ["H", "2i", 0.2449, 0.7726, 0.1967], ["H", "2i", 0.2592, 0.7291, 0.0194], ["H", "2i", 0.2911, 0.3782, 0.8381], ["H", "2i", 0.3074, 0.8697, 0.5387], ["H", "2i", 0.3299, 0.9572, 0.3644], ["H", "2i", 0.3622, 0.6243, 0.992], ["H", "2i", 0.3577, 0.3824, 0.5186], ["H", "2i", 0.3804, 0.5194, 0.6963], ["Zn", "2i", 0.3936, 0.1616, 0.1529], ["C", "2i", 0.1542, 0.5319, 0.3719], ["C", "2i", 0.1709, 0.5832, 0.2763], ["C", "2i", 0.1954, 0.0848, 0.6388], ["C", "2i", 0.2138, 0.1635, 0.7382], ["C", "2i", 0.2033, 0.6366, 0.4663], ["C", "2i", 0.2326, 0.7347, 0.2722], ["C", "2i", 0.2472, 0.1649, 0.5597], ["C", "2i", 0.2666, 0.7894, 0.464], ["C", "2i", 0.2784, 0.319, 0.7599], ["C", "2i", 0.2802, 0.8382, 0.367], ["C", "2i", 0.3145, 0.321, 0.5802], ["C", "2i", 0.3287, 0.3977, 0.6798], ["O", "2i", 0.2408, 0.6233, 0.007], ["Cl", "2i", 0.205, 0.9316, 0.044], ["Cl", "2i", 0.2617, 0.205, 0.2846], ["Cl", "2i", 0.2763, 0.794, 0.7737], ["Cl", "2i", 0.3587, 0.3334, 0.0448]], "relaxed_in": "r²SCAN+rVV10", "starting_structure": "a measured one from the Crystallography Open Database"}, "ground_state": {"method": "r²SCAN+rVV10", "program": "dft", "energy_above_hull_meV_per_atom": 114, "magnetic_order": "none"}, "notes_on_the_results": {"notes": ["Every transition is moved up by 0.79 eV, which makes the least direct gap 5.44 eV, as in HSE06. The band gap in HSE06 is 5.41 eV, and without phonons nothing is absorbed between the two.", "The transition across r²SCAN+rVV10's least direct gap, at the zone-boundary point k = (0, 0.5, −0.5), is forbidden or nearly so: its Kane energy 2|p|²/m is under 0.01 eV. The first transition at that point whose mean Kane energy is 1 eV or more lies 0.48 eV higher.", "Some polarisation reaches 1 per μm at 5.46 eV, and at 5.64 eV all of them do, a spread of 0.18 eV. The first polarisation lies at 38° from a and the last at 39° from a, 76° apart.", "Up to 12 eV, the mean ε₂, smoothed by 0.1 eV, has peaks of 8.1 at 6.1 eV and 1.1 at 7.7 eV."]}, "run_times": {"this_property": ["HSE06 single point with band energies (76 atoms, 8 k-points, bands at 4 k-points): 91 s on 32 vCPUs (Intel Xeon).", "r²SCAN+rVV10 single point with independent-particle optics (76 atoms, 24 k-points, 12-point k-mesh for the optics, 314 bands, k·p interpolation between the k-points): 35 s on 16 vCPUs (AMD EPYC).", "r²SCAN+rVV10 single point with independent-particle optics (76 atoms, 24 k-points, 1 k-point for the optics, 127 empty bands): 28 s on 16 vCPUs (AMD EPYC).", "Together these used 65 vCPU-minutes."]}}